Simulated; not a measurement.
{"material": "amorphous Si₆₁Al₃₃B₆ oxide", "family": "silicate glasses and oxynitrides", "design": {"base": "Si", "second": "B", "second_percent": 6, "third": "Al", "third_percent": 33, "fourth": null, "fourth_percent": 0, "nitrogen": 0}, "nominal_atomic_percent": {"Al": 11.76, "B": 2.14, "O": 64.35, "Si": 21.75}, "method": "One cell of this glass, which learned potentials quenched from the melt and DFT then relaxed. One cell's values scatter about the glass's. Springs kept the hot anions from pairing. So fast a quench leaves more disorder than a real glass has, and the composition may really crystallise or unmix. VASP then calculated the cells in r²SCAN+rVV10 at one k-point, without spin. A cell counts as relaxed if no force is over 0.15 eV/Å. A learned potential proposes how the ions follow a strain or a field, and directions in which it slides are pinned. That can leave one cell's modulus a fifth too high. The moduli are Voigt's averages, an upper bound. Neighbours are counted within 1.32 times the cation's usual distance to its three nearest anions, and their means are over the cations. The mean bond length averages each kind of bond's median. The formation energy is from the elements' crystals and molecules, whose runs had their own cutoff and k-meshes, with no correction. The electrons' responses are plain r²SCAN's. The spectrum is of independent electrons on a finer mesh, with the empty bands raised by HSE06's shift. Tauc's line is fitted where α is 30,000 to 200,000 per cm, and no gap is given where it ends well below the cells' lowest transitions. The index is at 633 nm, from ε∞ in a finite field, with that spectrum's dispersion.", "check_against_measurements": {"summary": "Against measurements on dense films and bulk glasses of oxides and oxynitrides, this method's mean error, and its root-mean-square error in a change, were: density 1% low and 5% (45 cases); Young's modulus 18% low and 21% (29 cases); index 1% high and 3% (34 cases); dielectric constant κ 3% low and 37% (76 cases); Tauc gap 13% low and 23% (31 cases, and 1 with no value). Over amorphous materials of all sorts, they were 1% high and 2% for 50 bond lengths, and 1% high and 13% for 53 coordination numbers. No formation energy or thermal conductivity was compared.", "properties": {"density": {"bar": "met", "least_change_taken_as_resolved": "12%"}, "Young's modulus": {"bar": "missed, with an error in a change of 21% (23% among films), against a bar of 11% and 64% for predicting no change", "least_change_taken_as_resolved": "26%"}, "refractive index": {"bar": "missed, with an error in a change of 4.1% among films, against a bar of 3.5% and 19% for predicting no change", "least_change_taken_as_resolved": "7%"}, "dielectric constant κ": {"bar": "missed, with an error in a change of 37% (45% among films), against a bar of 15% and 90% for predicting no change", "least_change_taken_as_resolved": "57%"}, "Tauc gap": {"bar": "missed, with an error in a change of 23%, against a bar of 9% and 39% for predicting no change", "least_change_taken_as_resolved": "26%"}, "mean bond length": {"bar": "missed, with an error in a change of 2.7% among films, against a bar of 2% and 22% for predicting no change", "least_change_taken_as_resolved": "4%"}, "mean coordination number": {"bar": "missed, with an error in a change of 13% (15% among films), against a bar of 10% and 69% for predicting no change", "least_change_taken_as_resolved": "17%"}}}, "atoms_in_the_cell": {"Al": 12, "B": 2, "O": 65, "Si": 22}, "density_g_per_cm3": 2.307, "youngs_modulus_gpa": 63.227, "mean_coordination": 3.944, "mean_bond_length_angstrom": 1.657, "formation_energy_ev_per_atom": -2.95, "static_dielectric_constant": 4.334, "refractive_index": 1.496, "tauc_gap_ev": 6.732, "bulk_modulus_gpa": 48.14, "shear_modulus_gpa": 24.677, "electronic_dielectric_constant": 2.212, "hse06_gap_between_levels_at_gamma_ev": 6.026, "failures": [], "structure_from_the_learned_potential": {"cubic_cell_side_angstrom": 11.323, "positions_angstrom": {"Al": [[2.513, 3.915, 0.232], [3.093, 6.82, 10.35], [9.997, 7.635, 10.567], [6.744, 6.848, 5.95], [8.663, 10.045, 9.038], [5.294, 7.218, 2.822], [10.855, 10.751, 4.317], [5.538, 8.38, 11.142], [10.454, 10.352, 0.279], [1.569, 0.13, 7.06], [3.733, 2.114, 2.393], [2.077, 6.611, 5.172]], "B": [[2.549, 3.967, 5.877], [1.767, 6.967, 7.944]], "O": [[8.983, 3.403, 4.787], [7.453, 0.445, 1.596], [9.085, 9.846, 1.577], [10.879, 3.711, 8.388], [8.454, 7.641, 0.063], [8.752, 4.176, 10.016], [1.315, 3.653, 6.29], [11.026, 8.956, 10.872], [2.121, 5.711, 11.291], [2.63, 4.881, 4.706], [5.579, 8.335, 6.788], [10.68, 8.268, 7.051], [6.259, 4.488, 10.732], [9.965, 10.64, 8.119], [1.885, 7.67, 1.91], [2.028, 7.418, 9.081], [10.811, 6.107, 10.726], [4.269, 8.576, 2.551], [5.353, 8.553, 9.423], [8.438, 4.115, 7.337], [6.814, 2.083, 3.496], [1.186, 1.586, 7.914], [1.266, 9.989, 7.989], [8.797, 10.76, 10.714], [6.472, 3.392, 5.853], [10.479, 2.115, 6.412], [0.216, 0.158, 0.92], [3.722, 3.679, 6.48], [0.871, 10.511, 3.264], [1.568, 6.391, 6.848], [7.132, 10.108, 8.303], [9.124, 8.291, 9.097], [9.806, 6.043, 8.238], [2.521, 10.163, 1.238], [3.747, 8.096, 0.105], [2.33, 1.198, 2.233], [9.608, 9.491, 4.146], [5.411, 1.062, 5.685], [10.633, 7.968, 2.218], [0.757, 6.922, 4.168], [6.126, 7.141, 1.169], [4.196, 3.003, 3.867], [4.69, 10.567, 7.605], [10.121, 0.991, 4.065], [4.528, 5.696, 3.068], [5.169, 1.807, 1.501], [5.887, 7.655, 4.478], [3.36, 7.72, 5.298], [8.069, 7.565, 6.815], [5.519, 5.702, 6.563], [3.026, 3.835, 1.943], [4.646, 10.043, 5.02], [8.02, 1.252, 5.683], [3.793, 3.467, 10.518], [6.501, 9.692, 0.373], [0.31, 5.616, 1.893], [4.362, 5.888, 9.676], [5.416, 3.759, 8.386], [8.128, 7.61, 2.686], [0.143, 10.711, 5.988], [2.915, 0.424, 6.063], [7.737, 5.647, 5.117], [0.775, 3.718, 0.107], [8.097, 5.302, 1.111], [7.602, 2.84, 0.906]], "Si": [[8.043, 4.262, 5.767], [9.342, 8.715, 2.802], [9.374, 7.501, 7.677], [4.396, 11.212, 6.131], [5.725, 9.394, 8.107], [7.719, 4.168, 11.312], [3.046, 8.698, 1.53], [1.448, 11.214, 1.938], [11.112, 9.819, 7.359], [0.494, 5.291, 0.308], [9.469, 1.879, 5.191], [6.644, 1.842, 5.077], [4.74, 8.487, 5.352], [0.567, 7.051, 2.598], [4.924, 4.382, 9.826], [7.802, 10.505, 0.714], [5.228, 4.183, 6.848], [0.323, 2.76, 7.305], [9.463, 4.487, 8.565], [3.651, 4.425, 3.374], [6.722, 1.853, 1.867], [7.777, 6.871, 1.253]]}}, "structure_relaxed_by_dft": {"cubic_cell_side_angstrom": 11.297, "positions_angstrom": {"Al": [[2.5, 3.893, 0.226], [3.087, 6.795, 10.327], [9.966, 7.612, 10.521], [6.724, 6.844, 5.929], [8.631, 10.041, 9.011], [5.285, 7.202, 2.818], [10.838, 10.731, 4.306], [5.526, 8.353, 11.118], [10.428, 10.328, 0.255], [1.573, 0.143, 7.065], [3.728, 2.109, 2.383], [2.061, 6.59, 5.168]], "B": [[2.548, 3.956, 5.877], [1.754, 6.956, 7.944]], "O": [[8.98, 3.407, 4.769], [7.437, 0.431, 1.621], [9.077, 9.819, 1.566], [10.858, 3.719, 8.375], [8.427, 7.609, 0.045], [8.723, 4.164, 9.988], [1.319, 3.637, 6.292], [10.999, 8.93, 10.823], [2.109, 5.686, 11.261], [2.621, 4.867, 4.699], [5.555, 8.324, 6.771], [10.668, 8.251, 7.03], [6.235, 4.486, 10.732], [9.939, 10.621, 8.09], [1.903, 7.614, 1.939], [2.005, 7.41, 9.083], [10.771, 6.083, 10.694], [4.271, 8.57, 2.552], [5.332, 8.529, 9.404], [8.422, 4.126, 7.307], [6.807, 2.093, 3.494], [1.178, 1.579, 7.941], [1.273, 9.968, 7.98], [8.776, 10.745, 10.687], [6.465, 3.391, 5.836], [10.465, 2.104, 6.405], [0.216, 0.165, 0.883], [3.725, 3.68, 6.475], [0.862, 10.475, 3.234], [1.582, 6.367, 6.849], [7.098, 10.103, 8.282], [9.084, 8.289, 9.065], [9.777, 6.047, 8.224], [2.492, 10.11, 1.207], [3.744, 8.051, 0.118], [2.337, 1.181, 2.198], [9.591, 9.475, 4.146], [5.406, 1.066, 5.688], [10.624, 7.958, 2.208], [0.727, 6.886, 4.179], [6.111, 7.121, 1.168], [4.18, 2.983, 3.868], [4.647, 10.547, 7.589], [10.111, 0.996, 4.046], [4.53, 5.677, 3.071], [5.166, 1.808, 1.496], [5.871, 7.649, 4.465], [3.338, 7.707, 5.278], [8.053, 7.57, 6.771], [5.518, 5.696, 6.556], [3.018, 3.826, 1.938], [4.625, 10.036, 5.0], [8.017, 1.253, 5.676], [3.78, 3.436, 10.487], [6.485, 9.663, 0.38], [0.293, 5.587, 1.889], [4.34, 5.858, 9.634], [5.432, 3.735, 8.373], [8.116, 7.594, 2.679], [0.161, 10.699, 5.973], [2.895, 0.456, 6.041], [7.709, 5.65, 5.075], [0.765, 3.688, 0.099], [8.083, 5.28, 1.123], [7.603, 2.819, 0.9]], "Si": [[8.031, 4.272, 5.736], [9.332, 8.696, 2.8], [9.348, 7.498, 7.647], [4.372, 11.202, 6.114], [5.693, 9.38, 8.089], [7.702, 4.155, 11.289], [3.041, 8.661, 1.534], [1.441, 11.179, 1.907], [11.093, 9.804, 7.341], [0.478, 5.261, 0.303], [9.462, 1.884, 5.176], [6.637, 1.841, 5.074], [4.718, 8.479, 5.334], [0.561, 7.014, 2.603], [4.915, 4.355, 9.804], [7.785, 10.481, 0.717], [5.233, 4.173, 6.839], [0.326, 2.753, 7.309], [9.439, 4.488, 8.544], [3.641, 4.411, 3.373], [6.717, 1.849, 1.868], [7.761, 6.849, 1.251]]}}, "run_times": ["melt and quench on the learned potential PET-MAD-S 1.6 (with VASP's single points, to correct its pressure), 6 runs (98 to 101 atoms): 3,897 to 7,786 s each on 4 vCPUs (AMD EPYC, Intel Xeon).", "r²SCAN+rVV10 relaxation in VASP, 6 runs (98 to 101 atoms): 296 to 441 s each on 16 vCPUs (AMD EPYC, Intel Xeon).", "r²SCAN response to a field in VASP, 4 runs (101 atoms): 917 to 1,283 s each on 16 vCPUs (AMD EPYC, Intel Xeon).", "r²SCAN+rVV10 force constants in VASP, 4 runs (101 atoms): 454 to 623 s each on 16 vCPUs (AMD EPYC).", "r²SCAN+rVV10 elastic constants in VASP, 6 runs (98 to 101 atoms): 842 to 1,366 s each on 16 vCPUs (AMD EPYC).", "HSE06 levels in VASP, 4 runs (101 atoms): 135 to 182 s each on 16 vCPUs (AMD EPYC).", "r²SCAN optical spectrum in VASP, 4 runs (101 atoms): 493 to 1,253 s each on 16 vCPUs (AMD EPYC, Intel Xeon).", "r²SCAN response to a field in VASP (again, by damped steps, as the Born charges had missed their sum rule), 2 runs (101 atoms): 2,140 to 3,273 s each on 16 vCPUs (AMD EPYC)."]}